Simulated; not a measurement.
{"formula": "Mg4IrPtSn2", "space_group": "P-6m2", "property": "Mössbauer parameters", "of": {"nucleus": "119Sn"}, "method": {"name": "r²SCAN", "program": "dft", "known_error": "In our tests its isomer shifts missed 27 measured ones by 0.12 mm/s on average, and its splittings were typically a quarter off, and too large for tin(II)."}, "notes": ["The parameters are for atoms at rest. Velocities are for the γ ray of 23.87 keV. The splitting has the sign of eQVzz, for the excited level's tabulated quadrupole moment Q of −132 mb (Stone, IAEA, INDC(NDS)-0833, 2021). A site's number counts its element's sites in the structure's order.", "The isomer shift is against CaSnO₃ or SnO₂, from the density at the nucleus by a straight line that is fitted to the measured shifts of 27 sites. How well it ranks similar crystals hasn't been tested.", "Spin–orbit coupling is left out, which can move the gradients at and beside Ir, Pt and Sn. In our tests it moved some heavy elements' by next to nothing, and Bi's in Bi₂Se₃ by over half."], "structure": {"cell": {"a": 4.565, "c": 8.573}, "sites": [["Mg", "2g", 0, 0, 0.3217], ["Mg", "2h", "1/3", "2/3", 0.169], ["Ir", "1a", 0, 0, 0], ["Pt", "1d", "1/3", "2/3", 0.5], ["Sn", "1e", "2/3", "1/3", 0], ["Sn", "1f", "2/3", "1/3", 0.5]], "relaxed_in": "r²SCAN", "starting_structure": "a calculated one from the Open Quantum Materials Database"}, "values": {"sites": {"Sn1": {"isomer_shift_mm_per_s": 1.6, "quadrupole_splitting_mm_per_s": -2.49, "Vzz_1e21_V_per_m2": 30.0, "asymmetry": 0, "Vzz_axis": "along c"}, "Sn2": {"isomer_shift_mm_per_s": 1.67, "quadrupole_splitting_mm_per_s": -1.96, "Vzz_1e21_V_per_m2": 23.6, "asymmetry": 0, "Vzz_axis": "along c"}}, "mean_isomer_shift_mm_per_s": 1.64}, "ground_state": {"method": "r²SCAN", "program": "dft", "energy_above_hull_meV_per_atom": 0, "magnetic_order": "none"}, "notes_on_the_results": {"notes": ["By Löwdin's projections, Sn1's valence shell holds 1.57 s and 3.49 p electrons, of which the p orbital along the axis of Vzz holds 1.03 electrons, and the two across it 1.23 each on average; Sn2's valence shell holds 1.60 s and 3.63 p electrons, of which the p orbital along the axis of Vzz holds 1.11 electrons, and the two across it 1.26 each on average. These counts move charge from anions to cations, so they compare only between sites with like neighbours, and to about 0.03 electron. In our tests such counts followed large changes of a gradient, but not always those of about 10%. In a few test crystals an s electron was worth about +3.6 mm/s of shift, and a p electron −0.4."]}, "run_times": {"this_property": ["r²SCAN single point with electric field gradients (8 atoms, 3,240 k-points): 16 s on 16 vCPUs (AMD EPYC).", "r²SCAN single point with electric field gradients (8 atoms, 1,568 k-points): 28 s on 4 vCPUs (AMD EPYC).", "r²SCAN single point (8 atoms, 726 k-points): 26 s on 4 vCPUs (AMD EPYC).", "Together these used 7.9 vCPU-minutes."]}}